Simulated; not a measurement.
{"material": "amorphous SiO₂/largely crystalline HfO₂ with an oxide layer of 75% Dy and 25% Tl", "family": "dipole layers between amorphous silica and largely crystalline hafnia", "design": {"dopant": "Tl", "codopant": "Dy", "share": 75}, "added_cations_1e14_per_cm2": {"Dy": 5.44, "Tl": 1.81}, "method": "Learned potentials made this structure. NEP89 quenched the two films, and PET-MAD relaxed them, and then, with every mass set to 25 u, melted the middle of the stack at 5000 K, held it at 3200 K for 4.5 ps, cooled it to 1400 K in 9 ps and then to 100 K, and relaxed it. r²SCAN in our DFT code at 500 eV (PAW, Γ point, dipole correction) then relaxed it for up to 12 steps, towards 0.12 eV/Å. Atoms tagged 0 stayed where the potentials put them, and those tagged 2 moved as one body. The undoped stacks' and crystalline oxides' values were calculated beforehand in our DFT code, with the same PAW files. A threshold shift is the vacuum step of a blank, which is the same stack with a layer of HfO₂, less this stack's. The learned potential is poor for open 4f shells, so it melted Y in place of Dy, and only the DFT relaxation tells the two apart. There Dy is trivalent, with its 4f electrons held in the core, so their levels are left out of the gap.", "check_against_measurements": "This method missed its check: for six elements, differences between mean shifts were 0.32 V off, where 0.25 was allowed and predicting no change gives 0.44. That supports a large change's direction, and not its size. The other quantities are unchecked. Measured with Dy alone, in other stacks: about −0.25 V from a 1 nm cap, of which an unknown share reached the interface (Van Elshocht et al., Journal of Vacuum Science and Technology B 27, 209, 2009). No measured shift was compared for Tl.", "limits": "There is no silicon channel, gate metal or fixed charge, and the layer was put at the interface by hand. The potentials have no explicit long-range electrostatics. PET-MAD's energies favour large dipoles more than r²SCAN's do, so it probably exaggerates differences between layers. The slab's free faces can set its gap. The melt's height is fixed by an assumed volume for each oxide, which the added thickness mostly repeats.", "note": "This is one small glass. Its step scatters from glass to glass by 0.6 to 1.2 V, depending on the layer, so only the mean of many is a prediction. A state's shares are as our DFT code divides it among the atoms, and another division would give other shares.", "caution": "Some of these results are doubtful; see the notes after them.", "zero_of_the_shifts": "The blank only adds HfO₂ to HfO₂, which should shift nothing, yet its vacuum step lies 0.26 ± 0.05 V from that of the stack with no layer, for an unknown cause. So the zero of these shifts is unsure by about that much, and those from the blank were mostly more negative than the measured ones.", "threshold_shift_of_all_cells_V": {"mean": -0.504, "standard_error": 0.078, "cells": 124, "mean_from_the_stack_with_no_layer": -0.222}, "r2SCAN": {"vacuum_step_hafnia_less_silica_eV": -0.622, "slab_gap_eV": 3.507, "highest_filled_state_shares": {"O": 0.96, "Si": 0.0, "Hf": 0.04, "Dy": 0.0, "Tl": 0.0}, "lowest_empty_state_shares": {"O": 0.41, "Si": 0.03, "Hf": 0.08, "Dy": 0.13, "Tl": 0.36}, "threshold_shift_V": -1.284, "largest_force_left_eV_per_angstrom": 0.725, "dopants": {"Dy": {"effective_coordination_number": 5.72, "oxygen_bond_angstrom": 2.261, "share_of_its_oxygens_on_Si": 0.35, "share_of_its_oxygens_on_Hf": 0.73}, "Tl": {"effective_coordination_number": 7.09, "oxygen_bond_angstrom": 2.902, "share_of_its_oxygens_on_Si": 0.87, "share_of_its_oxygens_on_Hf": 0.2}}, "Si_O_Si_bridges": 43, "oxygens_on_one_Si": 11, "O_O_bonds": 0}, "structure_from_the_learned_potentials": {"cell_angstrom": [10.5, 10.5, 29.0], "elements": "O O O O O Si O Si O O O O Si O Si O Si O Si O O O O Si O Si Si Si O Si O O O Si O Si Si O Si Si O O Si O O Si O Si O O O O O O O Si Si O O O O Si O O O O O O Si O O Si O Hf O O O O Hf Hf O O Hf O O Hf O O Hf O Hf O O O O O Hf O Hf O O O O O O O Hf O O O Hf Hf Hf O O Hf O Hf Hf O O O Hf Hf Hf O O O O O O Hf Hf Hf O O Hf O O O O O O Hf O Dy O Tl O Dy O O O O Dy Tl O Dy O Dy Dy O", "tags": "000101110101011001100000000101101110000000101101110011000101111110111101122221211211221121212222121122221221211221121212221111222112111211111212111111111111111111", "positions_angstrom": [[1.98, 3.914, 7.902], [7.871, 2.614, 8.019], [5.545, 5.747, 6.524], [3.427, 8.561, 9.469], [4.013, 0.08, 5.943], [3.581, 5.071, 12.307], [4.756, 6.066, 12.784], [0.78, 5.791, 11.462], [9.98, 6.447, 5.142], [7.445, 3.368, 12.824], [4.756, 4.007, 8.291], [7.976, 2.091, 10.53], [0.583, 4.335, 8.631], [5.882, 8.805, 10.57], [2.742, 10.134, 12.228], [0.914, 9.46, 8.881], [7.845, 2.907, 6.404], [2.235, 5.956, 12.149], [2.46, 9.861, 9.27], [8.814, 4.104, 5.883], [8.344, 1.584, 5.569], [6.611, 7.559, 8.201], [1.002, 4.284, 5.488], [5.262, 9.753, 6.56], [1.362, 9.98, 6.367], [8.335, 0.04, 6.091], [10.143, 5.045, 5.982], [1.728, 1.02, 14.751], [5.351, 8.254, 5.936], [5.555, 6.877, 13.964], [3.756, 4.432, 10.811], [2.798, 0.661, 8.195], [1.24, 4.561, 15.072], [5.861, 9.382, 12.095], [4.859, 6.467, 9.553], [9.176, 7.733, 5.78], [5.084, 4.227, 6.722], [10.095, 8.07, 7.077], [2.203, 3.553, 6.314], [0.196, 9.522, 7.432], [6.27, 3.27, 6.154], [4.989, 9.603, 8.147], [7.496, 3.582, 11.248], [9.394, 0.018, 7.346], [2.332, 0.076, 10.736], [4.908, 4.866, 9.73], [2.123, 1.965, 6.008], [0.526, 8.155, 12.881], [2.702, 2.043, 15.558], [8.63, 4.328, 10.269], [6.756, 10.362, 6.431], [8.835, 9.25, 5.162], [0.176, 7.314, 11.53], [4.372, 10.129, 12.293], [10.26, 2.956, 8.804], [2.582, 0.539, 6.596], [6.294, 7.138, 6.653], [0.24, 1.691, 14.761], [7.734, 7.048, 5.972], [4.667, 7.12, 15.336], [10.489, 4.91, 12.6], [0.133, 5.373, 14.158], [0.308, 7.033, 14.132], [3.443, 3.959, 13.469], [10.097, 9.381, 13.334], [10.331, 5.324, 7.584], [6.162, 4.16, 10.527], [0.836, 5.117, 10.018], [8.744, 2.951, 9.341], [5.872, 8.308, 13.285], [3.7, 4.014, 5.905], [5.18, 8.135, 9.19], [6.786, 2.099, 18.178], [1.709, 7.265, 22.331], [5.206, 0.582, 23.858], [10.458, 0.895, 22.032], [5.205, 3.389, 23.796], [1.773, 10.076, 15.499], [8.709, 2.014, 22.326], [5.021, 0.994, 18.466], [8.102, 9.975, 18.809], [1.706, 0.582, 23.853], [10.21, 3.261, 16.187], [8.452, 2.312, 15.921], [5.21, 8.642, 23.804], [5.209, 7.266, 22.335], [0.272, 9.992, 17.992], [1.726, 9.996, 20.087], [3.459, 9.93, 23.43], [1.628, 7.5, 19.909], [10.46, 9.932, 23.428], [9.364, 4.792, 14.968], [3.458, 0.896, 22.038], [8.709, 5.829, 23.856], [5.204, 5.828, 23.858], [6.962, 8.674, 21.853], [1.707, 0.872, 18.622], [10.458, 6.148, 22.036], [7.798, 0.586, 17.183], [5.168, 7.524, 20.286], [1.707, 5.828, 23.851], [3.458, 6.149, 22.036], [1.705, 3.389, 23.791], [6.958, 6.15, 22.043], [3.014, 4.907, 17.327], [3.452, 3.418, 21.841], [10.456, 4.678, 23.42], [5.276, 9.951, 19.708], [10.458, 8.669, 21.85], [5.482, 4.653, 19.197], [10.416, 3.529, 19.626], [3.454, 4.679, 23.422], [5.207, 2.014, 22.329], [8.614, 4.767, 19.751], [6.96, 7.334, 18.18], [6.96, 9.932, 23.434], [5.247, 2.204, 20.218], [1.707, 2.014, 22.322], [6.9, 8.607, 19.729], [1.711, 8.64, 23.799], [8.707, 3.39, 23.794], [10.453, 3.42, 21.837], [1.654, 6.263, 18.101], [3.226, 3.945, 15.499], [0.019, 8.78, 19.643], [8.778, 2.294, 20.195], [6.956, 3.423, 21.843], [6.958, 0.899, 22.044], [8.71, 8.641, 23.808], [1.706, 7.458, 16.419], [3.334, 10.073, 18.057], [6.956, 4.679, 23.427], [6.985, 3.375, 19.735], [3.54, 8.724, 19.72], [8.75, 7.628, 20.177], [8.713, 0.583, 23.855], [8.614, 6.098, 18.304], [1.535, 2.218, 20.168], [3.371, 2.101, 18.231], [5.923, 0.093, 16.842], [0.259, 2.276, 17.894], [3.467, 8.672, 21.848], [1.516, 4.85, 19.644], [8.709, 7.268, 22.336], [10.317, 4.808, 17.67], [3.466, 3.782, 19.631], [10.206, 7.424, 18.028], [5.187, 1.715, 13.7], [6.902, 6.154, 14.358], [8.771, 0.489, 13.772], [3.607, 7.374, 18.163], [2.301, 0.836, 13.234], [5.151, 4.136, 15.808], [6.983, 10.475, 12.518], [5.372, 5.856, 17.38], [5.412, 1.286, 9.496], [7.493, 5.023, 17.099], [0.01, 8.798, 16.13], [2.06, 8.748, 12.753], [3.438, 8.666, 16.296], [7.223, 4.192, 15.004], [8.654, 10.03, 15.669]]}, "structure_after_r2SCAN": {"cell_angstrom": [10.5, 10.5, 29.0], "elements": "O O O O O Si O Si O O O O Si O Si O Si O Si O O O O Si O Si Si Si O Si O O O Si O Si Si O Si Si O O Si O O Si O Si O O O O O O O Si Si O O O O Si O O O O O O Si O O Si O Hf O O O O Hf Hf O O Hf O O Hf O O Hf O Hf O O O O O Hf O Hf O O O O O O O Hf O O O Hf Hf Hf O O Hf O Hf Hf O O O Hf Hf Hf O O O O O O Hf Hf Hf O O Hf O O O O O O Hf O Dy O Tl O Dy O O O O Dy Tl O Dy O Dy Dy O", "tags": "000101110101011001100000000101101110000000101101110011000101111110111101122221211211221121212222121122221221211221121212221111222112111211111212111111111111111111", "positions_angstrom": [[1.98, 3.914, 7.902], [7.871, 2.614, 8.019], [5.545, 5.747, 6.524], [3.324, 8.382, 9.159], [4.013, 0.08, 5.943], [3.413, 5.208, 12.208], [4.754, 6.022, 12.668], [0.742, 6.007, 11.263], [9.98, 6.447, 5.142], [7.302, 3.265, 12.77], [4.756, 4.007, 8.291], [8.052, 2.07, 10.567], [0.583, 4.335, 8.631], [5.554, 8.858, 10.523], [2.51, 10.149, 12.161], [0.914, 9.46, 8.881], [7.845, 2.907, 6.404], [2.186, 6.255, 11.963], [2.495, 9.783, 9.154], [8.814, 4.104, 5.883], [8.344, 1.584, 5.569], [6.611, 7.559, 8.201], [1.002, 4.284, 5.488], [5.262, 9.753, 6.56], [1.362, 9.98, 6.367], [8.335, 0.04, 6.091], [10.143, 5.045, 5.982], [1.04, 1.302, 14.15], [5.351, 8.254, 5.936], [5.333, 7.019, 13.841], [3.632, 4.506, 10.751], [2.798, 0.661, 8.195], [0.857, 5.018, 14.767], [5.543, 9.361, 12.055], [4.87, 6.441, 9.517], [9.176, 7.733, 5.78], [5.084, 4.227, 6.722], [10.095, 8.07, 7.077], [2.203, 3.553, 6.314], [0.196, 9.522, 7.432], [6.27, 3.27, 6.154], [4.989, 9.603, 8.147], [7.41, 3.572, 11.208], [9.394, 0.018, 7.346], [2.608, 0.005, 10.605], [4.842, 4.853, 9.717], [2.123, 1.965, 6.008], [-0.027, 8.429, 12.389], [1.567, 2.396, 15.246], [8.517, 4.333, 10.216], [6.756, 10.362, 6.431], [8.835, 9.25, 5.162], [0.024, 7.46, 11.076], [4.005, 9.712, 12.679], [10.26, 2.956, 8.804], [2.582, 0.539, 6.596], [6.294, 7.138, 6.653], [-0.368, 2.012, 13.79], [7.734, 7.048, 5.972], [4.143, 7.503, 14.835], [10.331, 5.181, 12.32], [-0.298, 5.725, 13.838], [-0.396, 7.392, 13.678], [3.049, 4.141, 13.341], [9.506, 9.678, 12.502], [10.331, 5.324, 7.584], [6.049, 4.089, 10.535], [0.878, 5.149, 9.948], [8.745, 2.954, 9.332], [6.106, 8.222, 13.057], [3.7, 4.014, 5.905], [5.095, 8.094, 9.117], [6.362, 2.42, 17.503], [1.23, 7.631, 21.612], [4.727, 0.948, 23.14], [9.979, 1.261, 21.314], [4.726, 3.755, 23.078], [1.034, 10.376, 14.897], [8.23, 2.38, 21.607], [4.59, 1.42, 17.727], [7.812, 10.242, 18.22], [1.227, 0.948, 23.135], [9.969, 3.517, 15.581], [8.181, 2.595, 15.54], [4.731, 9.008, 23.086], [4.73, 7.632, 21.617], [-0.23, 10.424, 17.303], [1.263, 10.408, 19.342], [2.98, 10.296, 22.712], [1.136, 7.931, 19.27], [9.981, 10.298, 22.71], [8.907, 5.052, 14.525], [2.979, 1.262, 21.32], [8.23, 6.195, 23.137], [4.724, 6.194, 23.14], [6.483, 9.04, 21.135], [1.267, 1.276, 17.872], [9.979, 6.514, 21.318], [7.478, 0.928, 16.619], [4.685, 7.92, 19.55], [1.228, 6.194, 23.133], [2.979, 6.515, 21.317], [1.226, 3.755, 23.073], [6.478, 6.516, 21.325], [2.62, 5.37, 16.879], [2.972, 3.784, 21.123], [9.976, 5.044, 22.702], [4.847, 10.334, 18.924], [9.979, 9.035, 21.132], [4.94, 5.112, 18.721], [9.947, 3.902, 18.996], [2.975, 5.045, 22.704], [4.728, 2.38, 21.611], [8.24, 5.191, 19.344], [6.57, 7.654, 17.514], [6.48, 10.298, 22.716], [4.761, 2.577, 19.461], [1.228, 2.38, 21.604], [6.419, 8.956, 19.04], [1.232, 9.006, 23.081], [8.228, 3.756, 23.076], [9.974, 3.786, 21.119], [1.167, 6.687, 17.557], [2.773, 4.078, 15.361], [-0.526, 9.25, 18.967], [8.301, 2.666, 19.453], [6.477, 3.789, 21.125], [6.479, 1.265, 21.326], [8.231, 9.007, 23.089], [1.145, 7.764, 15.788], [2.882, 10.531, 17.309], [6.477, 5.045, 22.709], [6.538, 3.862, 18.946], [3.062, 9.17, 19.019], [8.259, 7.952, 19.507], [8.234, 0.949, 23.137], [8.203, 6.431, 17.85], [1.161, 2.594, 19.452], [2.968, 2.627, 17.331], [5.584, 0.487, 16.142], [-0.191, 2.644, 17.323], [2.988, 9.038, 21.13], [1.035, 5.254, 19.036], [8.23, 7.634, 21.617], [9.798, 5.15, 17.115], [2.992, 4.168, 18.972], [9.728, 7.815, 17.449], [4.805, 1.643, 13.804], [6.411, 6.375, 14.806], [8.321, 0.907, 13.061], [3.072, 7.84, 17.497], [2.099, 1.051, 12.905], [4.692, 4.253, 15.559], [6.349, 10.752, 12.225], [4.925, 6.273, 16.865], [5.351, 1.264, 9.529], [6.968, 5.023, 17.065], [-0.628, 9.07, 15.561], [1.524, 8.954, 12.584], [2.806, 8.994, 15.606], [6.797, 4.269, 14.938], [8.198, 10.425, 15.007]]}, "notes_on_the_results": {"known_limit": "Where our DFT code holds a lanthanide's 4f shell in the core, it uses pslibrary's PAW files with an added f projector. That projector was set by agreement with VASP, so a repeat in VASP isn't wholly independent. "}, "run_times": ["melt and quench of 2 cells with the learned potential PET-MAD, 64 runs (162 atoms): 2,609 to 7,715 s each on 4 vCPUs (AMD EPYC, Intel Xeon).", "r²SCAN relaxation in our DFT code, 124 runs (162 atoms): 99 to 851 s each on 16 vCPUs (AMD EPYC, Intel Xeon).", "HSE06 single point in our DFT code, 4 runs (162 atoms): 441 to 795 s each on 16 vCPUs (AMD EPYC, Intel Xeon)."]}